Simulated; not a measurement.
{"formula": "BaSrZn3", "space_group": "Cmcm", "property": "surface energy and work function", "of": {"face": "(1 7 0)", "termination": "Zn, with BaZn at 0.34 Å beneath it as cut"}, "method": {"name": "r²SCAN+rVV10 on a slab", "program": "dft", "known_error": "In our r²SCAN tests, work functions were 0.2 eV too low on average and up to 0.7 (37 faces of 16 crystals), and five elements' mean surface energies within 21% of measurement; compounds' are untested."}, "notes": ["The surface stress is rough: in our test on one face of a metal, it went from 0.8 to 1.9 N/m with the mesh and the thickness.", "Layers, chains or molecules can stay where the learned potential left them, with forces under the limit, so the outer atoms' moves are unsure.", "The cut breaks 12.5 Sr–Zn (3.33 to 3.39 Å), 6.2 Ba–Zn (3.41 to 3.42 Å), 2.1 Ba–Ba (4.31 Å) and 2.1 Zn–Zn (2.57 Å) bonds per nm², for the two new faces together.", "The slab is bare and stoichiometric. A learned potential (PET-OMat) chose its cut and starting positions, from which r²SCAN+rVV10 relaxed it, with its middle held. A reconstruction may have been missed, and no other thickness was tried."], "caution": "Some of these results are doubtful; see the notes after them.", "structure": {"cell": {"a": 4.31, "b": 30.02, "c": 4.513}, "sites": [["Ba", "4c", 0, 0.1956, 0.25], ["Sr", "4c", 0, 0.9367, 0.25], ["Zn", "4c", 0, 0.3501, 0.25], ["Zn", "4c", 0, 0.5213, 0.25], ["Zn", "4c", 0, 0.607, 0.25]], "relaxed_in": "r²SCAN+rVV10", "starting_structure": "a calculated one from the Alexandria database", "slab": {"atoms": 40, "thickness_A": 12.2, "surface_cell": {"a": 4.51, "b": 21.28, "gamma": 90.0}}}, "values": {"surface_energy_J_per_m2": 0.68, "work_function_eV": 2.92, "tensile_surface_stress_averaged_over_directions_N_per_m": 0.1, "outer_atoms_move_out_from_slab_middle_A": {"Zn": -0.25}}, "ground_state": {"method": "r²SCAN+rVV10", "program": "dft", "energy_above_hull_meV_per_atom": 22, "magnetic_order": "none"}, "notes_on_the_results": {"notes": ["Those differ slightly, which adds to the error of any difference between the runs, and can by itself fail a check.", "Another cut of this face gives 0.67 J/m², as the mean of its two sides."]}, "run_times": {"this_property": ["The learned potential PET-OMat, first guess at the structure, which DFT may not use (10 atoms): 9 s on 4 vCPUs (AMD EPYC).", "The learned potential PET-OMat, screening and relaxations of candidate slabs, 3 runs (at most 112 atoms): from 68 s (1 face) to 2.5 min (15 faces) on 16 vCPUs, summing to 5.0 min.", "r²SCAN+rVV10 relaxation in a fixed cell, 5 runs (cell with vacuum): from 11 s (10 atoms, 72 k-points, 4 steps) to 3.8 min (50 atoms, 18 k-points, 5 steps) on 16 vCPUs, summing to 9.8 min.", "r²SCAN+rVV10 single point (10 atoms, 156 k-points, cell with vacuum): 25 s on 16 vCPUs (AMD EPYC).", "r²SCAN+rVV10 single point, 7 runs: from 24 s (10 atoms, 780 k-points) to 2.4 min (50 atoms, 26 k-points, cell with vacuum) on 16 vCPUs, summing to 8.7 min.", "Together these used 6.4 vCPU-hours.", "These runs were for 5 cuts of its faces together."]}}